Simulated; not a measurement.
{"material": "A free film of brookite (Pbca) TiO2 with (100) faces, 6 layers of cations thick, at -2% biaxial strain, bare", "series": ["A free film of brookite (Pbca) TiO2 with (100) faces, 6 layers of cations thick, bare. What changes is the strain."], "method": "Plane-wave PAW DFT in VASP 6.6.1, with static nuclei and a 600 eV cutoff, on a neutral periodic film of Ti12O24 with 14 Å of vacuum and a dipole correction. It was cut from the crystal's r²SCAN+rVV10 structure (indexed on a cell of 9.167, 5.441 and 5.123 Å at 90.0°, 90.0° and 90.0°), with a face of 5.020 × 5.333 Å at 90.0°. Energies are on a 2×2 k-mesh that is shifted off Γ. Levels are on a 2×2 one with Γ, which can miss a band's edge, and so are HSE06's energies, as differences from r²SCAN+rVV10's. One-shot HSE06 is HSE06's energy and levels on r²SCAN+rVV10's orbitals, without self-consistency. There is no vibrational energy, substrate or electrode. The learned potential PET-MAD, with an electrostatic term of ours, relaxed 356 arrangements of a face on 2 cuts between the layers of cations, with the inside held, and then 18 whole films. With its steps, r²SCAN+rVV10 relaxed 2 structures, and this is the lowest that keeps the phase. The others ended +0.07 eV from it. No larger cell was searched, and no other phase unless the film fell into it. Every atom was free, with no symmetry. The other functionals' values are single points on that structure and on its crystal's. By our own marks, a film keeps its phase if at most a twentieth of its middle layers' bonds break, as few are new, and as vectors they lie within 0.35 Å of the crystal's on average. A bond that moves by over 1.2 Å counts as broken.", "known_errors": ["r²SCAN+rVV10's bare surface energies, as means over Wulff shapes, against 17 measured on oxides, nearly all by calorimetry on powders: 28% off on average (our mark is 25%), and 7 are too large in size; the changes between them are 79% off (mark 50%), and 37 of 49 go the right way. This missed our marks. The measurements disagree too: monoclinic ZrO2 has 3.45 J/m² by its heat of solution (Radha et al., 2009), and 1.93 by that of adsorbing water (Drazin and Castro, 2015).", "r²SCAN+rVV10's shifts of the outer atoms, against 18 from diffraction on TiO2, Al2O3, MgO and ZnO: 64% off on average (our mark is 40%), and 12 are too large in size; 16 of 18 have the right sign. This missed our marks.", "The crystals' ionisation energies in HSE06, one-shot or self-consistent, against 9 from photoemission on oxides and GaN: 7% off on average (our mark is 10%), and 3 are too large in size; the changes between them are 71% off (mark 50%), and 24 of 27 go the right way. This missed our marks.", "A search with twice the effort, from another seed, found a lower form, by over 0.02 J/m², in 0 of 40 bare films that keep their phase. The largest gain was 0.00 J/m², or 0% of their mean surface energy.", "The records give the forms so found, but a film with no such start may have missed as much.", "In PBEsol, Quantum ESPRESSO's energies for each area differ from VASP's by 1.1% on average, in 82 of our bare films.", "On average over the 83 of our bare TiO2 films that had both, one-shot HSE06 differs from self-consistent HSE06 by 1.2% in the energy for each area, -0.04 eV (-0.4%) in the ionisation energy and +0.40 eV (+10.1%) in the gap.", "All these functionals put the anatase, brookite and α-PbO₂-type crystals under rutile, but calorimetry has the first two 27 and 7 meV per cation over it (Ranade et al., 2002), so comparisons of TiO2's phases are biased against rutile."], "thickness_at_the_crystal's_density_nm": 1.41, "r²SCAN+rVV10_phase": "Of the 36 bonds that its middle has as cut, it has broken 0, and it has made 0 new. As vectors they lie 0.06 Å from the crystal's. The coordination there is 5.8. So it keeps its phase.", "energies": {"about": "The film's energy over that of its crystal under the same strain, for the area of its two faces, so it's their mean.", "surface_energy_J_per_m2": {"r²SCAN+rVV10": 1.535, "r²SCAN": 1.309, "PBEsol": 1.157, "LDA": 1.373, "one-shot HSE06": 1.139, "HSE06": 1.146, "spread_as_percent_of_the_main_value": 26}, "the_compound's_usual_phase": "rutile (P4₂/mnm)", "the_film's_energy_over_that_phase's_crystal_meV_per_cation": {"r²SCAN+rVV10": 434.5, "r²SCAN": 363.7, "PBEsol": 300.8, "LDA": 352.9, "one-shot HSE06": 294.0, "HSE06": 297.6}, "its_own_crystal's_part_of_that_meV_per_cation": {"r²SCAN+rVV10": 7.0, "r²SCAN": -0.8, "PBEsol": -21.5, "LDA": -29.6, "one-shot HSE06": -23.2, "HSE06": -21.5}}, "r²SCAN+rVV10_stress": {"about": "The film's stress beyond its crystal's, as the mean of its two faces. It's positive where a face would shrink, and x is along the cell's first axis.", "surface_stress_N_per_m": {"xx": -4.37, "yy": -0.37, "xy": 0.0}, "the_crystal's_own_GPa": {"xx": -5.51, "yy": -6.19, "xy": 0.0}}, "levels_eV": {"the_top's_vacuum_over_the_bottom's": {"r²SCAN+rVV10": 0.0, "r²SCAN": 0.0, "PBEsol": 0.0, "LDA": 0.0, "HSE06": 0.0}, "about_the_edges": "Against the vacuum beside each face. The film's own edges are its last filled and first empty levels, wherever in the film they lie. The crystal's edges are those of the bulk, placed by the mean potential at the middle layers' cations, so they leave out surface states and confinement.", "the_film's_own_edges": {"r²SCAN+rVV10": {"top": {"ionisation_energy": 8.03, "electron_affinity": 5.27}, "bottom": {"ionisation_energy": 8.03, "electron_affinity": 5.27}, "gap": 2.76}, "one-shot HSE06": {"top": {"ionisation_energy": 8.74, "electron_affinity": 4.43}, "bottom": {"ionisation_energy": 8.74, "electron_affinity": 4.43}, "gap": 4.31}, "HSE06": {"top": {"ionisation_energy": 8.8, "electron_affinity": 4.87}, "bottom": {"ionisation_energy": 8.81, "electron_affinity": 4.88}, "gap": 3.93}}, "the_crystal's_edges": {"r²SCAN+rVV10": {"top": {"ionisation_energy": 7.93, "electron_affinity": 5.16}, "bottom": {"ionisation_energy": 7.93, "electron_affinity": 5.16}, "gap": 2.77}, "one-shot HSE06": {"top": {"ionisation_energy": 8.62, "electron_affinity": 4.33}, "bottom": {"ionisation_energy": 8.63, "electron_affinity": 4.33}, "gap": 4.29}, "HSE06": {"top": {"ionisation_energy": 8.7, "electron_affinity": 4.78}, "bottom": {"ionisation_energy": 8.7, "electron_affinity": 4.78}, "gap": 3.92}}}, "r²SCAN+rVV10_structure": {"about": "Coordinations are Hoppe's effective ones, with their weighted bond lengths. An anion's charge is Bader's, with its hydrogens'. A face's anions are those down to 1.2 Å under its outer layer of cations.", "space_group_within_0.05_A": "P2_1/c", "its_cut_leaves_two_like_faces": true, "the_crystal": {"coordination": 5.8, "bond_A": 1.934, "bader_charge_e": 2.35, "anions": ["16 O on 3 cations at 1.95 Å, -1.17 e"]}, "layers_of_cations_from_the_top": {"coordination": [4.4, 5.9, 5.8, 5.8, 5.9, 4.4], "bond_A": [1.851, 1.931, 1.934, 1.934, 1.931, 1.851], "bader_charge_e": [2.24, 2.35, 2.35, 2.35, 2.35, 2.24]}, "spacings_between_them_A": [2.344, 2.269, 2.4, 2.269, 2.344], "their_changes_from_the_crystal's_percent": [-2.9, 0.0, -0.6, 0.0, -3.0], "each_face's_anions_and_any_foreign_ones_inside": {"top": ["2 O on 2 cations at 1.83 Å, -1.07 e", "4 O on 3 cations at 1.94 Å, -1.16 e"], "bottom": ["2 O on 2 cations at 1.83 Å, -1.07 e", "4 O on 3 cations at 1.94 Å, -1.16 e"]}, "cell_A": [[5.02, 0.0, 0.0], [0.0, 5.333, 0.0], [0.0, 0.0, 27.6]], "fractional_positions": {"O": "0.9496 0.8520 0.7471; 0.4497 0.6427 0.7470; 0.3041 0.8412 0.6685; 0.8042 0.6540 0.6685; 0.6693 0.1575 0.6684; 0.1692 0.3375 0.6684; 0.5328 0.3834 0.5910; 0.0328 0.1117 0.5909; 0.5320 0.8854 0.5781; 0.0320 0.6098 0.5781; 0.6824 0.6490 0.5034; 0.1824 0.8461 0.5034; 0.3098 0.3461 0.4966; 0.8098 0.1490 0.4966; 0.9602 0.3854 0.4219; 0.4602 0.1097 0.4219; 0.4593 0.6116 0.4090; 0.9594 0.8834 0.4090; 0.8228 0.6575 0.3316; 0.3229 0.8373 0.3316; 0.6877 0.1540 0.3315; 0.1877 0.3409 0.3315; 0.0422 0.1425 0.2530; 0.5424 0.3518 0.2529", "Ti": "0.6572 0.8670 0.7106; 0.1572 0.6279 0.7106; 0.3659 0.1037 0.6257; 0.8659 0.3914 0.6257; 0.8571 0.9027 0.5435; 0.3571 0.5925 0.5435; 0.6350 0.4027 0.4565; 0.1351 0.0924 0.4565; 0.6263 0.8913 0.3743; 0.1263 0.6036 0.3743; 0.8347 0.3669 0.2894; 0.3347 0.1277 0.2894"}}, "run_times": ["a crystal's r²SCAN+rVV10 relaxation in VASP, with steps from PET-MAD, 2 runs (24 atoms): 976 to 1,258 s each on 16 vCPUs (AMD EPYC, Intel Xeon).", "a search of the faces with the learned potential PET-MAD, 2 runs (36 atoms): 145 to 183 s each on 16 vCPUs (AMD EPYC).", "a film's r²SCAN+rVV10 relaxation in VASP, with steps from PET-MAD, 2 runs (36 atoms): 805 to 822 s each on 16 vCPUs (AMD EPYC).", "a film's single points in VASP, in r²SCAN+rVV10, r²SCAN, PBEsol and the LDA, with Bader's charges by critic2 (36 atoms): 850 s on 16 vCPUs (Intel Xeon).", "a film's one-shot HSE06 single point in VASP, after one in r²SCAN+rVV10 (36 atoms): 510 s on 16 vCPUs (AMD EPYC).", "a film's HSE06 single point in VASP, after one in r²SCAN+rVV10 (36 atoms): 3,784 s on 32 vCPUs (AMD EPYC).", "a crystal's single points in VASP, in r²SCAN+rVV10, r²SCAN, PBEsol and the LDA, with Bader's charges by critic2, 3 runs (6 to 24 atoms): 170 to 562 s each on 8 vCPUs (AMD EPYC).", "a crystal's one-shot HSE06 single point in VASP, after one in r²SCAN+rVV10, 3 runs (24 atoms): 160 to 318 s each on 16 vCPUs (AMD EPYC).", "a crystal's HSE06 single point in VASP, after one in r²SCAN+rVV10, 4 runs (6 to 24 atoms): 1,691 to 6,388 s each on 32 vCPUs (AMD EPYC).", "a crystal's single points in VASP, in r²SCAN+rVV10, r²SCAN, PBEsol and the LDA, with Bader's charges by critic2 (24 atoms): 640 s on 16 vCPUs (AMD EPYC).", "a crystal's r²SCAN+rVV10 relaxation in VASP, with steps from PET-MAD (6 atoms): 218 s on 8 vCPUs (AMD EPYC).", "a crystal's one-shot HSE06 single point in VASP, after one in r²SCAN+rVV10 (6 atoms): 351 s on 8 vCPUs (AMD EPYC)."]}